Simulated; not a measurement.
{"material": "amorphous Al₂Ti₂O₇ on GaN", "family": "amorphous insulators on GaN and silicon carbide", "design": {"channel": "GaN", "host": "Ti", "guest": "Al", "share": 0.5, "nitrogen": 0}, "what": "one cell of amorphous Al₂Ti₂O₇", "formula": "Al20Ti20O70", "method": "Quenched from the melt with the learned potential PET-MAD, which also gave the vibrations, and relaxed with its cell in r²SCAN (our DFT code). The gap with vibrations is from one snapshot, so its difference from the gap at rest is noisy. A gap is at Γ. It passes over one filled level for every 20 anions, and up to as many empty ones that are spread over fewer than ten atoms. The optical permittivity is from r²SCAN in VASP.", "check_against_measurements": {"summary": "Barriers for holes were compared with 18 photoemission values from three groups, mostly of simple oxides on GaN. A change of insulator within one group's values was 0.63 eV off, against 1.03 eV for predicting no change, but among the metal oxides alone it was hardly better than predicting no change. Barriers for electrons failed the same check (1.6 eV off, no better than no change), and oxynitrides, the interface's own dipole and the other properties are unchecked.", "properties": {"barrier for holes": {"bar": "missed, with an error in a change of 0.63 eV, where 0.5 was allowed and predicting no change gives 1.03", "least_change_taken_as_resolved": "0.65 eV"}}, "failed": {"barrier for electrons": "an error in a change of 1.63 eV, against a bar of 0.50 and 1.60 for predicting no change"}}, "known_limit": "Against 12 measured cases on GaN and SiC, ten of this method's conduction edges were within about 0.8 eV, as often high as low. MgO's was about 3 eV too low, and that of an oxide of Al and Ti 1.5 eV too high. So a change in the barrier for electrons between insulators was no better than predicting none.", "caveats": ["By our own rule, a cell is partly crystallised if its cations' strongest Bragg peak is over half a perfect crystal's. Glassy ones have 0.15 to 0.4 of it, and some lie between.", "The hybrid's gaps of these glasses can miss those of real films by about 2 eV either way. Silica's is 9.9 eV against a measured 8.9 (Afanas'ev and Stesmans, 2000), and MgO's barriers on GaN are 2.3 eV for holes and 0.1 for electrons, against a measured 1.2 and 2.8 (Supardan and colleagues, 2019)."], "quench_ps": 13.8, "partly_crystallised": false, "density_g_cm3": 3.217, "optical_permittivity_zz": 3.78, "gap_ev": {"r2scan": 3.376, "hse06": 4.623, "dielectric_dependent_pbe0": 5.538, "dielectric_dependent_pbe0_with_vibrations": 5.494}, "cations": {"Al": {"anions_around": 4.65, "median_bond_angstrom": 1.811}, "Ti": {"anions_around": 5.5, "median_bond_angstrom": 1.93}}, "largest_force_left_ev_angstrom": 0.046, "structure_from_learned_potential": {"lattice_angstrom": [[11.11, 0.0, 0.0], [0.0, 11.11, 0.0], [0.0, 0.0, 11.11]], "sites_fractional": [["Al", 0.1509, 0.857, 0.3113], ["O", 0.717, 0.4175, 0.3246], ["O", 0.6133, 0.6714, 0.8732], ["Ti", 0.6741, 0.5196, 0.9481], ["O", 0.8441, 0.792, 0.0443], ["Ti", 0.4584, 0.002, 0.9247], ["O", 0.5219, 0.803, 0.2134], ["O", 0.4964, 0.7875, 0.464], ["Ti", 0.8454, 0.0978, 0.5566], ["O", 0.5229, 0.4033, 0.4875], ["O", 0.9288, 0.35, 0.3926], ["O", 0.2917, 0.7672, 0.1028], ["O", 0.2007, 0.2046, 0.3569], ["Ti", 0.6702, 0.3936, 0.5874], ["O", 0.7683, 0.4447, 0.0784], ["Al", 0.9142, 0.8692, 0.9022], ["O", 0.303, 0.8673, 0.587], ["Ti", 0.2951, 0.2766, 0.6887], ["O", 0.253, 0.1256, 0.592], ["O", 0.5591, 0.3339, 0.1601], ["Ti", 0.3855, 0.8751, 0.1691], ["O", 0.5704, 0.575, 0.3042], ["O", 0.7727, 0.2597, 0.5269], ["Ti", 0.7368, 0.5531, 0.2159], ["O", 0.4252, 0.2018, 0.7528], ["Al", 0.9997, 0.4567, 0.2976], ["O", 0.3225, 0.9695, 0.0165], ["Al", 0.2112, 0.8517, 0.9943], ["O", 0.0381, 0.5368, 0.8066], ["Ti", 0.3987, 0.304, 0.0874], ["O", 0.9244, 0.8015, 0.3766], ["O", 0.0169, 0.3338, 0.9482], ["Ti", 0.9464, 0.3407, 0.5674], ["Al", 0.0296, 0.0003, 0.1096], ["Ti", 0.6016, 0.694, 0.7142], ["O", 0.5892, 0.3807, 0.9318], ["Al", 0.932, 0.9635, 0.372], ["Al", 0.2145, 0.3634, 0.3086], ["O", 0.9088, 0.5703, 0.2362], ["O", 0.0586, 0.9003, 0.9887], ["O", 0.7974, 0.5254, 0.8445], ["O", 0.9127, 0.0327, 0.8505], ["Al", 0.4291, 0.5414, 0.5938], ["O", 0.7531, 0.867, 0.8638], ["O", 0.4737, 0.1715, 0.9856], ["Ti", 0.5623, 0.2311, 0.8433], ["Al", 0.3355, 0.7714, 0.4594], ["O", 0.0067, 0.1438, 0.0537], ["O", 0.9318, 0.2768, 0.7488], ["O", 0.1904, 0.2931, 0.8025], ["Al", 0.6836, 0.9588, 0.7595], ["Al", 0.6801, 0.7819, 0.9873], ["O", 0.0722, 0.7645, 0.2031], ["Al", 0.1068, 0.6782, 0.7977], ["O", 0.912, 0.9377, 0.5527], ["O", 0.5984, 0.0676, 0.8307], ["Al", 0.1369, 0.1176, 0.4806], ["O", 0.8408, 0.0948, 0.3937], ["O", 0.7774, 0.704, 0.6742], ["O", 0.0907, 0.9845, 0.4047], ["O", 0.0055, 0.1727, 0.5516], ["Ti", 0.7055, 0.291, 0.0853], ["Ti", 0.5996, 0.7381, 0.3384], ["O", 0.9694, 0.7537, 0.8033], ["O", 0.3332, 0.6107, 0.4862], ["O", 0.7931, 0.2278, 0.1976], ["O", 0.6358, 0.3108, 0.7127], ["O", 0.7106, 0.0246, 0.6175], ["Ti", 0.1456, 0.6088, 0.5163], ["Al", 0.5994, 0.9092, 0.5249], ["O", 0.3684, 0.3728, 0.2717], ["O", 0.0925, 0.3723, 0.1979], ["O", 0.342, 0.4212, 0.6447], ["O", 0.4042, 0.0657, 0.2474], ["O", 0.4301, 0.6731, 0.7027], ["Ti", 0.8855, 0.591, 0.7249], ["O", 0.9773, 0.6449, 0.5648], ["Al", 0.2541, 0.1135, 0.2297], ["Al", 0.3147, 0.7816, 0.7246], ["O", 0.2423, 0.2188, 0.1122], ["Al", 0.0953, 0.2769, 0.0704], ["O", 0.6238, 0.9681, 0.3671], ["Al", 0.78, 0.2612, 0.355], ["O", 0.5929, 0.5483, 0.6282], ["O", 0.6048, 0.2235, 0.3619], ["O", 0.0786, 0.4107, 0.6156], ["O", 0.4801, 0.0338, 0.5304], ["Ti", 0.9132, 0.7647, 0.2011], ["O", 0.5851, 0.8567, 0.6816], ["O", 0.7487, 0.7171, 0.2624], ["Ti", 0.5361, 0.4008, 0.3253], ["O", 0.1594, 0.7427, 0.4322], ["O", 0.6634, 0.6349, 0.0744], ["O", 0.7554, 0.213, 0.9431], ["O", 0.1658, 0.9877, 0.1935], ["Ti", 0.8676, 0.7778, 0.5325], ["O", 0.7123, 0.7925, 0.4795], ["O", 0.8289, 0.4638, 0.615], ["Al", 0.0566, 0.3776, 0.7979], ["O", 0.3117, 0.8569, 0.3237], ["O", 0.2238, 0.7669, 0.8614], ["Al", 0.3607, 0.0103, 0.6328], ["O", 0.1947, 0.6699, 0.6672], ["O", 0.1355, 0.4834, 0.3862], ["O", 0.3476, 0.4134, 0.0055], ["Ti", 0.9127, 0.1877, 0.8963], ["O", 0.3789, 0.9435, 0.7812], ["O", 0.5496, 0.8883, 0.9956], ["Ti", 0.5212, 0.0847, 0.3705], ["O", 0.9208, 0.9483, 0.2112]]}, "structure_after_r2scan": {"lattice_angstrom": [[11.026, 0.05, -0.516], [0.05, 10.679, -0.099], [-0.516, -0.099, 11.496]], "sites_fractional": [["Al", 0.1469, 0.8612, 0.3161], ["O", 0.712, 0.4188, 0.3259], ["O", 0.5986, 0.6599, 0.8802], ["Ti", 0.6731, 0.511, 0.9476], ["O", 0.8458, 0.7829, 0.0411], ["Ti", 0.4716, 0.0032, 0.9347], ["O", 0.5079, 0.8162, 0.2099], ["O", 0.5026, 0.7866, 0.4649], ["Ti", 0.8598, 0.0907, 0.566], ["O", 0.5276, 0.4245, 0.4887], ["O", 0.927, 0.3472, 0.3808], ["O", 0.2705, 0.7665, 0.1047], ["O", 0.1998, 0.2131, 0.3534], ["Ti", 0.6771, 0.3906, 0.5927], ["O", 0.7505, 0.4274, 0.0847], ["Al", 0.9096, 0.8469, 0.9054], ["O", 0.3182, 0.8784, 0.5932], ["Ti", 0.2804, 0.288, 0.6852], ["O", 0.2543, 0.1335, 0.5856], ["O", 0.5476, 0.3545, 0.1589], ["Ti", 0.3615, 0.8809, 0.1799], ["O", 0.5634, 0.5854, 0.2986], ["O", 0.7826, 0.2663, 0.5214], ["Ti", 0.717, 0.5529, 0.2141], ["O", 0.4202, 0.1828, 0.7391], ["Al", 0.9926, 0.4567, 0.2925], ["O", 0.3328, 0.9682, 0.0192], ["Al", 0.215, 0.8534, 0.9832], ["O", 0.0514, 0.5199, 0.7917], ["Ti", 0.3892, 0.31, 0.0861], ["O", 0.9173, 0.8152, 0.3731], ["O", 0.0147, 0.3302, 0.9359], ["Ti", 0.9535, 0.3468, 0.5456], ["Al", 0.0238, 0.9938, 0.1043], ["Ti", 0.6244, 0.704, 0.7301], ["O", 0.5685, 0.3876, 0.9085], ["Al", 0.923, 0.9766, 0.3471], ["Al", 0.2138, 0.3744, 0.3059], ["O", 0.8954, 0.5714, 0.2325], ["O", 0.0571, 0.8978, 0.9842], ["O", 0.801, 0.5308, 0.856], ["O", 0.8672, 0.0116, 0.8526], ["Al", 0.445, 0.5429, 0.5985], ["O", 0.7451, 0.8228, 0.8495], ["O", 0.5004, 0.1802, 0.9937], ["Ti", 0.5638, 0.2308, 0.8261], ["Al", 0.3417, 0.7789, 0.4694], ["O", 0.9943, 0.1434, 0.0491], ["O", 0.9362, 0.2376, 0.7461], ["O", 0.2092, 0.2861, 0.8152], ["Al", 0.7122, 0.9665, 0.7709], ["Al", 0.6804, 0.7716, 0.9861], ["O", 0.0635, 0.76, 0.2142], ["Al", 0.1228, 0.667, 0.7914], ["O", 0.9312, 0.933, 0.576], ["O", 0.6051, 0.0624, 0.8353], ["Al", 0.1392, 0.127, 0.4714], ["O", 0.828, 0.0888, 0.4009], ["O", 0.794, 0.7015, 0.6633], ["O", 0.0819, 0.9955, 0.3918], ["O", 0.0091, 0.176, 0.5377], ["Ti", 0.6721, 0.271, 0.0809], ["Ti", 0.5978, 0.7582, 0.3371], ["O", 0.9807, 0.7373, 0.8125], ["O", 0.3352, 0.6117, 0.4932], ["O", 0.756, 0.2062, 0.1994], ["O", 0.6415, 0.2913, 0.7025], ["O", 0.7253, 0.0332, 0.6277], ["Ti", 0.1519, 0.6165, 0.5136], ["Al", 0.6055, 0.9134, 0.5331], ["O", 0.3637, 0.3784, 0.2701], ["O", 0.0832, 0.3781, 0.1936], ["O", 0.3612, 0.4234, 0.6573], ["O", 0.3967, 0.0721, 0.2521], ["O", 0.4482, 0.6818, 0.6987], ["Ti", 0.8866, 0.5847, 0.7436], ["O", 0.9847, 0.6328, 0.5402], ["Al", 0.2472, 0.1236, 0.2308], ["Al", 0.3274, 0.7885, 0.7264], ["O", 0.2341, 0.2215, 0.1096], ["Al", 0.0855, 0.2817, 0.0671], ["O", 0.6126, 0.9679, 0.374], ["Al", 0.7659, 0.2536, 0.3539], ["O", 0.6126, 0.5442, 0.6514], ["O", 0.5947, 0.2319, 0.3657], ["O", 0.1024, 0.3737, 0.622], ["O", 0.4848, 0.0436, 0.5356], ["Ti", 0.9043, 0.7573, 0.2042], ["O", 0.5992, 0.8661, 0.6805], ["O", 0.7376, 0.7254, 0.2588], ["Ti", 0.5322, 0.4121, 0.3277], ["O", 0.1606, 0.7575, 0.4403], ["O", 0.6567, 0.6307, 0.0735], ["O", 0.7509, 0.2292, 0.9352], ["O", 0.1646, 0.9881, 0.1927], ["Ti", 0.8791, 0.7755, 0.5269], ["O", 0.7193, 0.7995, 0.4775], ["O", 0.8466, 0.4537, 0.6288], ["Al", 0.0624, 0.3518, 0.792], ["O", 0.3084, 0.8594, 0.3328], ["O", 0.2372, 0.7676, 0.8567], ["Al", 0.3784, 0.0301, 0.6476], ["O", 0.2014, 0.6729, 0.6664], ["O", 0.1314, 0.4848, 0.3864], ["O", 0.3333, 0.4272, 0.0117], ["Ti", 0.8992, 0.1841, 0.8939], ["O", 0.3897, 0.9434, 0.7909], ["O", 0.5748, 0.8955, 0.0007], ["Ti", 0.5103, 0.09, 0.3821], ["O", 0.9127, 0.9551, 0.1959]]}, "run_times": ["r²SCAN and HSE06 on the channel's crystal in our DFT code (4 atoms): 11 s on 16 vCPUs (Intel Xeon).", "melt, quench and vibrations of the glass with PET-MAD, 6 runs (110 atoms): 818 to 1,363 s each on 4 vCPUs (Intel Xeon).", "r²SCAN relaxation of the glass in our DFT code, 6 runs (110 atoms): 114 to 442 s each on 16 vCPUs (AMD EPYC, Intel Xeon).", "levels of the glass in our DFT code, once with HSE06 and twice with dielectric-dependent PBE0, 6 runs (110 atoms): 258 to 387 s each on 16 vCPUs (AMD EPYC, Intel Xeon).", "melt and quench of the insulator on the channel with PET-MAD, 10 runs (298 atoms): 894 to 2,779 s each on 16 vCPUs (AMD EPYC, Intel Xeon).", "r²SCAN relaxation of the stack in our DFT code, 10 runs (388 atoms): 297 to 1,218 s each on 16 vCPUs (AMD EPYC, Intel Xeon)."]}